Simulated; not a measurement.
{"material": "NiAl with Cu on 3 of 10 Ni sites", "family": "alloyed compounds of solder joints and wire bonds", "design": {"compound": "NiAl", "pad_additive": "Cu", "pad_percent": 30, "solder_additive": "none", "solder_percent": 30}, "formula": "Ni7Cu3Al10", "started_from": "a measured structure of the plain compound (Wyckoff, Crystal Structures, volume 1, 1963; Crystallography Open Database 9008802)", "space_group_of_that_start": "Pm-3m", "method": "r²SCAN, at 0 K, with the cell and atoms relaxed and without spin–orbit coupling", "check_against_measurements": {"summary": "For plain compounds the change of volume passed its check against diffraction, where differences between two missed by 1.6 percentage points (root mean square, 106 crystals), or 2.1 for those of Fe and Co (19). So did an additive's effect on it in alloys without Fe or Co, missing by 0.8 in 10 series. The heat was compared with calorimetry on 52 crystals, and on 11 additions, whose effects it missed by 3.7 kJ for each mole of atoms, against a bar of 2.5, and the energy above rivals is unchecked.", "properties": {"change of volume": {"bar": "missed, with an error in an additive's effect of 1.01 percentage points in alloys with Fe or Co, the only ones that missed, against a bar of 1 and 1.7 for predicting no change", "least_change_taken_as_resolved": "2.2 percentage points"}, "heat of reaction": {"bar": "missed, with an error in a change of 11 kJ for each mole of atoms, against a bar of 8 and 27 for predicting no change", "least_change_taken_as_resolved": "11.1 kJ/mol of atoms"}}}, "warnings": "The compound is in the lowest of the ordered structures that were tried, which isn't always the one that is known, and it may form only when hot or under pressure. Most measured compounds of Cu, Ni, Fe and Co give out more heat than is calculated, so a positive heat needn't mean that one doesn't form. The rivals are the elements and a list of binary compounds, calculated in the same way, with no solid solutions or ternary compounds. Phonons aren't tested.", "volume_change_on_forming_from_the_solid_elements_percent": -9.78, "heat_of_formation_kJ_per_mole_of_atoms": -53.82, "energy_above_its_rivals_kJ_per_mole_of_atoms": 0.83, "rivals_lowest_mixture_by_shares_of_the_atoms": {"Cu9Al4": 0.217, "Ni3Al4": 0.583, "NiAl": 0.2}, "largest_move_of_an_atom_on_relaxing_angstrom": 0.07, "largest_strain_of_the_cells_shape_percent": 0.3, "passes_the_test_of_stability": true, "test_of_stability": "On relaxing, no atom moves by over 0.6 Å and the cell's shape strains by at most 12%. The crystal also lies at most 5 kJ for each mole of atoms above its rivals, or, if the compound without additives already lies above its own rivals, at most 5 kJ more than that.", "volume_cubic_angstrom_per_atom": 12.048, "density_g_per_cm3": 6.005, "structure_before_relaxing": {"cell_angstrom": [[6.4563, 0.0, 0.0], [-2.5825, 5.9173, 0.0], [-1.2913, -0.5636, 6.3008]], "symbols": ["Cu", "Al", "Ni", "Al", "Ni", "Al", "Cu", "Al", "Cu", "Al", "Ni", "Al", "Ni", "Al", "Ni", "Al", "Ni", "Al", "Ni", "Al"], "fractional_positions": [[0.0, 0.8, 0.9], [0.75, 0.0, 0.75], [-0.0, -0.0, 0.5], [0.75, 0.2, 0.35], [0.5, 0.8, 0.4], [0.25, 0.0, 0.25], [0.0, 0.2, 0.1], [0.75, 0.4, 0.95], [0.5, 0.0, 0.0], [0.25, 0.2, 0.85], [-0.0, 0.4, 0.7], [0.75, 0.6, 0.55], [0.5, 0.2, 0.6], [0.25, 0.4, 0.45], [-0.0, 0.6, 0.3], [0.75, 0.8, 0.15], [0.5, 0.4, 0.2], [0.25, 0.6, 0.05], [0.5, 0.6, 0.8], [0.25, 0.8, 0.65]]}, "structure_after_relaxing": {"cell_angstrom": [[6.4436, -0.0022, -0.0034], [-2.5794, 5.9195, -0.0096], [-1.2918, -0.5749, 6.3198]], "symbols": ["Cu", "Al", "Ni", "Al", "Ni", "Al", "Cu", "Al", "Cu", "Al", "Ni", "Al", "Ni", "Al", "Ni", "Al", "Ni", "Al", "Ni", "Al"], "fractional_positions": [[0.00111, 0.80274, 0.89797], [0.74725, 0.00202, 0.74059], [0.0, -0.0, 0.5], [0.75024, 0.20142, 0.35776], [0.50013, 0.79626, 0.39875], [0.25275, -0.00202, 0.25941], [-0.00111, 0.19726, 0.10203], [0.7474, 0.40329, 0.94815], [0.5, 0.0, 0.0], [0.25266, 0.20892, 0.84407], [-0.00016, 0.40464, 0.70038], [0.74708, 0.59776, 0.54532], [0.49987, 0.20374, 0.60125], [0.25292, 0.40224, 0.45468], [0.00016, 0.59536, 0.29962], [0.74734, 0.79108, 0.15593], [0.49794, 0.39328, 0.20031], [0.2526, 0.59671, 0.05185], [0.50206, 0.60672, 0.79969], [0.24976, 0.79858, 0.64224]]}, "additives_sites": "One ordered arrangement, the lowest that the learned potential PET-MAD found on relaxing candidates. It also gave the starting volume.", "unused_percentage": "Where the design's additive is \"none\", nothing is added, and the percentage beside it has no effect.", "run_times": ["search of arrangements with the learned potential PET-MAD (20 atoms): 54 s on 16 vCPUs (AMD EPYC).", "r²SCAN relaxation of the cell, 2 runs (20 atoms): 191 to 366 s each on 16 vCPUs (AMD EPYC, Intel Xeon).", "r²SCAN bands in the DFT code (20 atoms): 45 s on 16 vCPUs (AMD EPYC)."]}